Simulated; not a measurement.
{"formula": "CeCrGe3", "space_group": "P6_3/mmc", "property": "magnetocrystalline anisotropy and orbital moments", "method": {"name": "r²SCAN with spin–orbit coupling, by second variation with a local stand-in for r²SCAN's exchange–correlation kernel in the spins' response", "program": "dft", "known_error": "Our tests hardly cover such a crystal, and so don't give its error."}, "notes": ["None of the figures below is given as a value, since its Ce has a 4f moment, which semilocal functionals spread into a band, so that in our tests on CeRh₃B₂ and CePd₂Al₃, of three such metals, PBE's easy direction was wrong.", "The finest k-mesh has 1,152 points, with 208 empty bands and a smearing of 0.1 eV.", "The remaining notes are on the crystal's structure and ground state.", "r²SCAN leaves the 4f electron of trivalent Ce at the Fermi level, which can make an insulator a metal. A partly filled 4f shell has several states in r²SCAN, and a calculation can end in one that is up to 0.1 eV per atom above the lowest.", "r²SCAN can give a metal moments that are too large, or that the real one lacks, and can choose the wrong order."], "caution": "The crystal's structure or ground state is in some doubt; see the notes after the results.", "structure": {"cell": {"a": 6.151, "c": 5.874}, "sites": [["Ce", "2c", "1/3", "2/3", 0.25], ["Cr", "2a", 0, 0, 0], ["Ge", "6h", 0.8047, 0.6094, 0.25]], "relaxed_in": "r²SCAN", "starting_structure": "a measured one from the Crystallography Open Database"}, "values": {"anisotropy_constant_MJ_per_m3": null}, "ground_state": {"method": "r²SCAN", "program": "dft", "energy_above_hull_meV_per_atom": 0, "magnetic_order": "antiferromagnetic"}, "notes_on_the_results": {"notes": ["Spin–orbit coupling is added to the collinear state by second variation. In r²SCAN the spin moments within atomic spheres are Ce ±0.94 and ±0.84; Cr ±2.73; Ge ±0.06 and 0.00 μB. The magnetic atoms are taken to be those of Ce and Cr.", "The spins come out lying in the plane at right angles to c. Along c they cost 1.24 meV per magnetic atom more, so K = −4.12 MJ/m³, to within about 0.06 from the k-points and their smearing.", "Orbital moments within atomic spheres, in second variation, with the spins along c and then along a, and positive where parallel to the atom's spin: Ce −0.247 and −0.196; Cr −0.004 and −0.012 μB.", "In the calculated order, Cr spins are opposed in half of the Cr–Cr pairs at 2.94 Å. In the calculated order, Ce spins are opposed in half of the Ce–Ce pairs at 4.61 Å and in all at 5.87 Å. The real crystal's pattern can be another.", "The remaining notes are on the crystal's structure and ground state.", "In its magnetic order, a distortion shifts atoms by up to 0.03 Å, which is averaged out in the structure that is given."]}, "run_times": {"this_property": ["r²SCAN single point with force-theorem magnetic anisotropy, 2 runs (20 atoms, 144 k-points, spin-polarised): 2.8 min and 13 min (1,152-point k-mesh for the non-self-consistent bands) on 16 vCPUs (AMD EPYC).", "pymatgen, Ewald sums of magnetic dipoles: 2 s on 4 vCPUs (AMD EPYC).", "Together these used 4.1 vCPU-hours."]}}